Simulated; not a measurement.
{"material": "amorphous Ba₂Lu₂O₅ on GaN", "family": "amorphous insulators on GaN and silicon carbide", "design": {"channel": "GaN", "host": "Lu", "guest": "Ba", "share": 0.5, "nitrogen": 0}, "what": "one periodic stack of amorphous Ba₂Lu₂O₅ and GaN(0001), with two interfaces", "formula": "Ba22Ga120Lu22H18N120O64", "method": "Quenched from the melt with the learned potential PET-MAD, and partly relaxed in r²SCAN with the channel's inner planes held. The barriers use this stack's line-up, HSE06 edges for the channel, and dielectric-dependent PBE0 edges for the vibrating glass. The channel is two mirrored halves, whose backs are capped with hydrogen and face each other across a gap.", "check_against_measurements": {"summary": "Barriers for holes were compared with 18 photoemission values from three groups, mostly of simple oxides on GaN. A change of insulator within one group's values was 0.63 eV off, against 1.03 eV for predicting no change, but among the metal oxides alone it was hardly better than predicting no change. Barriers for electrons failed the same check (1.6 eV off, no better than no change), and oxynitrides, the interface's own dipole and the other properties are unchecked.", "properties": {"barrier for holes": {"bar": "missed, with an error in a change of 0.63 eV, where 0.5 was allowed and predicting no change gives 1.03", "least_change_taken_as_resolved": "0.65 eV"}}, "failed": {"barrier for electrons": "an error in a change of 1.63 eV, against a bar of 0.50 and 1.60 for predicting no change"}}, "known_limit": "Against 12 measured cases on GaN and SiC, ten of this method's conduction edges were within about 0.8 eV, as often high as low. MgO's was about 3 eV too low, and that of an oxide of Al and Ti 1.5 eV too high. So a change in the barrier for electrons between insulators was no better than predicting none.", "caveats": ["By our own rule, a cell is partly crystallised if its cations' strongest Bragg peak is over half a perfect crystal's. Glassy ones have 0.15 to 0.4 of it, and some lie between.", "The hybrid's gaps of these glasses can miss those of real films by about 2 eV either way. Silica's is 9.9 eV against a measured 8.9 (Afanas'ev and Stesmans, 2000), and MgO's barriers on GaN are 2.3 eV for holes and 0.1 for electrons, against a measured 1.2 and 2.8 (Supardan and colleagues, 2019)."], "quench_ps": 13.8, "partly_crystallised": false, "strongest_bragg_peak_of_the_cations": 0.211, "barriers_ev": {"electrons": 1.737, "holes": -0.024}, "r2scan_gap_at_one_k_point_ev": 1.527, "largest_force_left_ev_angstrom": 0.267, "structure_from_learned_potential": {"lattice_angstrom": [[9.567, 5.524, 0.0], [-9.567, 5.524, 0.0], [0.0, 0.0, 49.012]], "sites_fractional": [["Ga", 0.9973, 0.5006, 0.5748], ["Ga", 0.1616, 0.8422, 0.5763], ["Ga", 0.9983, 0.9983, 0.5617], ["Ga", 0.1647, 0.331, 0.5725], ["Ga", 0.334, 0.6684, 0.5667], ["Ga", 0.3398, 0.1753, 0.5756], ["Ga", 0.4999, 0.5087, 0.5738], ["Ga", 0.6749, 0.8354, 0.5737], ["Ga", 0.4996, 0.0077, 0.5753], ["Ga", 0.669, 0.3366, 0.5617], ["Ga", 0.8238, 0.6588, 0.575], ["Ga", 0.8372, 0.1698, 0.5729], ["N", 0.1659, 0.6729, 0.5619], ["N", 0.3315, 0.0043, 0.561], ["N", 0.1701, 0.1666, 0.5591], ["N", 0.3291, 0.4987, 0.5586], ["N", 0.5041, 0.8387, 0.5616], ["N", 0.5018, 0.341, 0.5592], ["N", 0.6661, 0.668, 0.5589], ["N", 0.8328, 0.0036, 0.5576], ["N", 0.6684, 0.167, 0.5588], ["N", 0.8381, 0.5037, 0.5581], ["N", 0.9914, 0.8259, 0.5593], ["N", 0.0021, 0.3382, 0.5594], ["Ga", 0.1649, 0.6675, 0.52], ["Ga", 0.3328, 0.0006, 0.521], ["Ga", 0.1702, 0.1695, 0.5186], ["Ga", 0.3331, 0.4989, 0.5188], ["Ga", 0.5024, 0.8357, 0.5199], ["Ga", 0.497, 0.3343, 0.5187], ["Ga", 0.667, 0.6667, 0.5198], ["Ga", 0.8305, 0.0002, 0.518], ["Ga", 0.6667, 0.1636, 0.5186], ["Ga", 0.837, 0.5036, 0.5183], ["Ga", 0.999, 0.8289, 0.5189], ["Ga", 0.0003, 0.3343, 0.5199], ["N", 0.0, 0.5, 0.5064], ["N", 0.1667, 0.8333, 0.5064], ["N", 0.0, 0.0, 0.5064], ["N", 0.1667, 0.3333, 0.5064], ["N", 0.3333, 0.6667, 0.5064], ["N", 0.3333, 0.1667, 0.5064], ["N", 0.5, 0.5, 0.5064], ["N", 0.6667, 0.8333, 0.5064], ["N", 0.5, 0.0, 0.5064], ["N", 0.6667, 0.3333, 0.5064], ["N", 0.8333, 0.6667, 0.5064], ["N", 0.8333, 0.1667, 0.5064], ["Ga", 0.0, 0.5, 0.4665], ["Ga", 0.1667, 0.8333, 0.4665], ["Ga", 0.0, 0.0, 0.4665], ["Ga", 0.1667, 0.3333, 0.4665], ["Ga", 0.3333, 0.6667, 0.4665], ["Ga", 0.3333, 0.1667, 0.4665], ["Ga", 0.5, 0.5, 0.4665], ["Ga", 0.6667, 0.8333, 0.4665], ["Ga", 0.5, 0.0, 0.4665], ["Ga", 0.6667, 0.3333, 0.4665], ["Ga", 0.8333, 0.6667, 0.4665], ["Ga", 0.8333, 0.1667, 0.4665], ["N", 0.1667, 0.6667, 0.4534], ["N", 0.3333, 1.0, 0.4534], ["N", 0.1667, 0.1667, 0.4534], ["N", 0.3333, 0.5, 0.4534], ["N", 0.5, 0.8333, 0.4534], ["N", 0.5, 0.3333, 0.4534], ["N", 0.6667, 0.6667, 0.4534], ["N", 0.8333, 1.0, 0.4534], ["N", 0.6667, 0.1667, 0.4534], ["N", 0.8333, 0.5, 0.4534], ["N", 0.0, 0.8333, 0.4534], ["N", 1.0, 0.3333, 0.4534], ["Ga", 0.1667, 0.6667, 0.4135], ["Ga", 0.3333, 1.0, 0.4135], ["Ga", 0.1667, 0.1667, 0.4135], ["Ga", 0.3333, 0.5, 0.4135], ["Ga", 0.5, 0.8333, 0.4135], ["Ga", 0.5, 0.3333, 0.4135], ["Ga", 0.6667, 0.6667, 0.4135], ["Ga", 0.8333, 1.0, 0.4135], ["Ga", 0.6667, 0.1667, 0.4135], ["Ga", 0.8333, 0.5, 0.4135], ["Ga", 0.0, 0.8333, 0.4135], ["Ga", 1.0, 0.3333, 0.4135], ["N", 0.0, 0.5, 0.4004], ["N", 0.1667, 0.8333, 0.4004], ["N", 0.0, 0.0, 0.4004], ["N", 0.1667, 0.3333, 0.4004], ["N", 0.3333, 0.6667, 0.4004], ["N", 0.3333, 0.1667, 0.4004], ["N", 0.5, 0.5, 0.4004], ["N", 0.6667, 0.8333, 0.4004], ["N", 0.5, 0.0, 0.4004], ["N", 0.6667, 0.3333, 0.4004], ["N", 0.8333, 0.6667, 0.4004], ["N", 0.8333, 0.1667, 0.4004], ["Ga", 0.0, 0.5, 0.3605], ["Ga", 0.1667, 0.8333, 0.3605], ["Ga", 0.0, 0.0, 0.3605], ["Ga", 0.1667, 0.3333, 0.3605], ["Ga", 0.3333, 0.6667, 0.3605], ["Ga", 0.3333, 0.1667, 0.3605], ["Ga", 0.5, 0.5, 0.3605], ["Ga", 0.6667, 0.8333, 0.3605], ["Ga", 0.5, 0.0, 0.3605], ["Ga", 0.6667, 0.3333, 0.3605], ["Ga", 0.8333, 0.6667, 0.3605], ["Ga", 0.8333, 0.1667, 0.3605], ["N", 0.1667, 0.6667, 0.3474], ["N", 0.3333, 1.0, 0.3474], ["N", 0.1667, 0.1667, 0.3474], ["N", 0.3333, 0.5, 0.3474], ["N", 0.5, 0.8333, 0.3474], ["N", 0.5, 0.3333, 0.3474], ["N", 0.6667, 0.6667, 0.3474], ["N", 0.8333, 1.0, 0.3474], ["N", 0.6667, 0.1667, 0.3474], ["N", 0.8333, 0.5, 0.3474], ["N", 0.0, 0.8333, 0.3474], ["N", 1.0, 0.3333, 0.3474], ["H", 0.3333, 1.0, 0.3266], ["H", 0.1667, 0.1667, 0.3266], ["H", 0.3333, 0.5, 0.3266], ["H", 0.5, 0.8333, 0.3266], ["H", 0.6667, 0.6667, 0.3266], ["H", 0.6667, 0.1667, 0.3266], ["H", 0.8333, 0.5, 0.3266], ["H", 0.0, 0.8333, 0.3266], ["H", 1.0, 0.3333, 0.3266], ["Ga", 0.0009, 0.5032, 0.9997], ["Ga", 0.1738, 0.8356, 0.0011], ["Ga", 0.9988, 0.9981, 0.0093], ["Ga", 0.1673, 0.3388, 0.9988], ["Ga", 0.3358, 0.6714, 0.0101], ["Ga", 0.3291, 0.1604, 0.9988], ["Ga", 0.5015, 0.5085, 0.9995], ["Ga", 0.6671, 0.8362, 0.9969], ["Ga", 0.5013, 0.0039, 0.9968], ["Ga", 0.6691, 0.3364, 0.9998], ["Ga", 0.8328, 0.6698, 0.9992], ["Ga", 0.8345, 0.1721, 0.9976], ["N", 0.1657, 0.6663, 0.0149], ["N", 0.3375, 0.0026, 0.0134], ["N", 0.167, 0.1688, 0.0128], ["N", 0.3337, 0.502, 0.0141], ["N", 0.5035, 0.8396, 0.0129], ["N", 0.4967, 0.3341, 0.0113], ["N", 0.6682, 0.6731, 0.0128], ["N", 0.8329, 0.0033, 0.0124], ["N", 0.6669, 0.1677, 0.0122], ["N", 0.8341, 0.504, 0.013], ["N", 0.0044, 0.8334, 0.014], ["N", 0.0001, 0.3358, 0.0127], ["Ga", 0.1638, 0.6658, 0.0546], ["Ga", 0.335, 0.0009, 0.0528], ["Ga", 0.1697, 0.1694, 0.0536], ["Ga", 0.3336, 0.4977, 0.0542], ["Ga", 0.5038, 0.8378, 0.0535], ["Ga", 0.5001, 0.3333, 0.0521], ["Ga", 0.667, 0.6678, 0.0524], ["Ga", 0.8304, 0.0008, 0.0533], ["Ga", 0.6666, 0.1669, 0.0522], ["Ga", 0.8331, 0.5001, 0.0527], ["Ga", 0.0002, 0.8306, 0.0542], ["Ga", 0.9995, 0.3333, 0.0524], ["N", 0.0, 0.5, 0.066], ["N", 0.1667, 0.8333, 0.066], ["N", 0.0, 0.0, 0.066], ["N", 0.1667, 0.3333, 0.066], ["N", 0.3333, 0.6667, 0.066], ["N", 0.3333, 0.1667, 0.066], ["N", 0.5, 0.5, 0.066], ["N", 0.6667, 0.8333, 0.066], ["N", 0.5, 0.0, 0.066], ["N", 0.6667, 0.3333, 0.066], ["N", 0.8333, 0.6667, 0.066], ["N", 0.8333, 0.1667, 0.066], ["Ga", 0.0, 0.5, 0.106], ["Ga", 0.1667, 0.8333, 0.106], ["Ga", 0.0, 0.0, 0.106], ["Ga", 0.1667, 0.3333, 0.106], ["Ga", 0.3333, 0.6667, 0.106], ["Ga", 0.3333, 0.1667, 0.106], ["Ga", 0.5, 0.5, 0.106], ["Ga", 0.6667, 0.8333, 0.106], ["Ga", 0.5, 0.0, 0.106], ["Ga", 0.6667, 0.3333, 0.106], ["Ga", 0.8333, 0.6667, 0.106], ["Ga", 0.8333, 0.1667, 0.106], ["N", 0.1667, 0.6667, 0.119], ["N", 0.3333, 1.0, 0.119], ["N", 0.1667, 0.1667, 0.119], ["N", 0.3333, 0.5, 0.119], ["N", 0.5, 0.8333, 0.119], ["N", 0.5, 0.3333, 0.119], ["N", 0.6667, 0.6667, 0.119], ["N", 0.8333, 1.0, 0.119], ["N", 0.6667, 0.1667, 0.119], ["N", 0.8333, 0.5, 0.119], ["N", 0.0, 0.8333, 0.119], ["N", 1.0, 0.3333, 0.119], ["Ga", 0.1667, 0.6667, 0.159], ["Ga", 0.3333, 1.0, 0.159], ["Ga", 0.1667, 0.1667, 0.159], ["Ga", 0.3333, 0.5, 0.159], ["Ga", 0.5, 0.8333, 0.159], ["Ga", 0.5, 0.3333, 0.159], ["Ga", 0.6667, 0.6667, 0.159], ["Ga", 0.8333, 1.0, 0.159], ["Ga", 0.6667, 0.1667, 0.159], ["Ga", 0.8333, 0.5, 0.159], ["Ga", 0.0, 0.8333, 0.159], ["Ga", 1.0, 0.3333, 0.159], ["N", 0.0, 0.5, 0.172], ["N", 0.1667, 0.8333, 0.172], ["N", 0.0, 0.0, 0.172], ["N", 0.1667, 0.3333, 0.172], ["N", 0.3333, 0.6667, 0.172], ["N", 0.3333, 0.1667, 0.172], ["N", 0.5, 0.5, 0.172], ["N", 0.6667, 0.8333, 0.172], ["N", 0.5, 0.0, 0.172], ["N", 0.6667, 0.3333, 0.172], ["N", 0.8333, 0.6667, 0.172], ["N", 0.8333, 0.1667, 0.172], ["Ga", 0.0, 0.5, 0.212], ["Ga", 0.1667, 0.8333, 0.212], ["Ga", 0.0, 0.0, 0.212], ["Ga", 0.1667, 0.3333, 0.212], ["Ga", 0.3333, 0.6667, 0.212], ["Ga", 0.3333, 0.1667, 0.212], ["Ga", 0.5, 0.5, 0.212], ["Ga", 0.6667, 0.8333, 0.212], ["Ga", 0.5, 0.0, 0.212], ["Ga", 0.6667, 0.3333, 0.212], ["Ga", 0.8333, 0.6667, 0.212], ["Ga", 0.8333, 0.1667, 0.212], ["N", 0.1667, 0.6667, 0.225], ["N", 0.3333, 1.0, 0.225], ["N", 0.1667, 0.1667, 0.225], ["N", 0.3333, 0.5, 0.225], ["N", 0.5, 0.8333, 0.225], ["N", 0.5, 0.3333, 0.225], ["N", 0.6667, 0.6667, 0.225], ["N", 0.8333, 1.0, 0.225], ["N", 0.6667, 0.1667, 0.225], ["N", 0.8333, 0.5, 0.225], ["N", 0.0, 0.8333, 0.225], ["N", 1.0, 0.3333, 0.225], ["H", 0.3333, 1.0, 0.2458], ["H", 0.1667, 0.1667, 0.2458], ["H", 0.3333, 0.5, 0.2458], ["H", 0.5, 0.8333, 0.2458], ["H", 0.6667, 0.6667, 0.2458], ["H", 0.6667, 0.1667, 0.2458], ["H", 0.8333, 0.5, 0.2458], ["H", 0.0, 0.8333, 0.2458], ["H", 1.0, 0.3333, 0.2458], ["O", 0.6957, 0.7446, 0.8101], ["Ba", 0.0121, 0.6678, 0.653], ["O", 0.5378, 0.8213, 0.8466], ["Lu", 0.0144, 0.7138, 0.9398], ["O", 0.4469, 0.7962, 0.7187], ["O", 0.9813, 0.784, 0.8609], ["O", 0.9427, 0.7078, 0.7997], ["Ba", 0.3168, 0.0264, 0.645], ["O", 0.7788, 0.5939, 0.6097], ["Lu", 0.9844, 0.9556, 0.8857], ["O", 0.4792, 0.546, 0.6088], ["O", 0.1083, 0.5305, 0.7489], ["O", 0.2589, 0.0295, 0.709], ["O", 0.733, 0.851, 0.6088], ["Ba", 0.6595, 0.9929, 0.6434], ["O", 0.8165, 0.9599, 0.9076], ["O", 0.7899, 0.3708, 0.7616], ["O", 0.4824, 0.9908, 0.9035], ["Ba", 0.3329, 0.2821, 0.8126], ["Lu", 0.3088, 0.2443, 0.706], ["O", 0.8541, 0.7059, 0.9633], ["O", 0.2314, 0.012, 0.8106], ["O", 0.4968, 0.5179, 0.9624], ["Ba", 0.0853, 0.3659, 0.7006], ["O", 0.6759, 0.7678, 0.7438], ["O", 0.2431, 0.7292, 0.8501], ["Ba", 0.1119, 0.5897, 0.8064], ["O", 0.5132, 0.0461, 0.6111], ["Lu", 0.3668, 0.6621, 0.6797], ["Lu", 0.8443, 0.3731, 0.9381], ["O", 0.8346, 0.1817, 0.9602], ["O", 0.3552, 0.4804, 0.7022], ["Lu", 0.4864, 0.3362, 0.9479], ["O", 0.3169, 0.1405, 0.9607], ["O", 0.2844, 0.4797, 0.8016], ["O", 0.8981, 0.2211, 0.665], ["Lu", 0.9409, 0.5548, 0.7388], ["Lu", 0.4758, 0.6497, 0.8194], ["Ba", 0.6305, 0.5811, 0.7034], ["O", 0.9652, 0.9693, 0.7829], ["O", 0.3742, 0.231, 0.6112], ["Lu", 0.0724, 0.6337, 0.8803], ["Lu", 0.3937, 0.9475, 0.7044], ["Ba", 0.9397, 0.24, 0.872], ["O", 0.2738, 0.7922, 0.6736], ["O", 0.5017, 0.355, 0.9073], ["O", 0.6908, 0.12, 0.8411], ["O", 0.8927, 0.4245, 0.8328], ["Ba", 0.5908, 0.2223, 0.8787], ["Lu", 0.7338, 0.9546, 0.8255], ["O", 0.7373, 0.0731, 0.7894], ["Lu", 0.0168, 0.3429, 0.6316], ["Ba", 0.7562, 0.5746, 0.8393], ["O", 0.2164, 0.758, 0.9107], ["Ba", 0.33, 0.4173, 0.8841], ["O", 0.6661, 0.8611, 0.9607], ["Lu", 0.3174, 0.9637, 0.934], ["O", 0.1988, 0.8184, 0.9651], ["O", 0.8628, 0.8007, 0.661], ["Ba", 0.4245, 0.953, 0.8168], ["O", 0.1256, 0.8655, 0.6114], ["O", 0.1197, 0.1691, 0.8909], ["Ba", 0.9806, 0.2034, 0.7667], ["O", 0.1378, 0.1884, 0.7314], ["Lu", 0.8159, 0.7655, 0.7732], ["O", 0.7645, 0.2165, 0.9084], ["Lu", 0.7481, 0.2597, 0.8084], ["O", 0.4941, 0.3496, 0.7332], ["O", 0.1582, 0.3035, 0.6092], ["O", 0.5318, 0.0906, 0.6757], ["Lu", 0.5727, 0.2581, 0.7587], ["O", 0.5554, 0.2527, 0.8019], ["Ba", 0.3597, 0.5774, 0.7516], ["O", 0.8959, 0.5514, 0.9103], ["O", 0.4984, 0.003, 0.9595], ["O", 0.559, 0.7365, 0.663], ["O", 0.9287, 0.0079, 0.8437], ["O", 0.2085, 0.4823, 0.6548], ["Lu", 0.6675, 0.6704, 0.6354], ["O", 0.4676, 0.7912, 0.7863], ["Ba", 0.0475, 0.1137, 0.9426], ["Lu", 0.4055, 0.7973, 0.8818], ["O", 0.5098, 0.0587, 0.7438], ["O", 0.804, 0.0754, 0.7294], ["O", 0.1169, 0.4756, 0.8911], ["O", 0.1821, 0.3479, 0.9625], ["O", 0.5549, 0.4543, 0.656], ["Ba", 0.6478, 0.3333, 0.6289], ["O", 0.4498, 0.6688, 0.9047], ["O", 0.9034, 0.4977, 0.6986], ["O", 0.0857, 0.9137, 0.9205], ["O", 0.6729, 0.3492, 0.9619], ["O", 0.0117, 0.5261, 0.9625], ["Ba", 0.6776, 0.694, 0.9258], ["O", 0.9369, 0.7462, 0.7394], ["O", 0.9743, 0.4859, 0.6118], ["O", 0.854, 0.1643, 0.6092], ["Ba", 0.7397, 0.2323, 0.703], ["Lu", 0.0245, 0.8995, 0.8222], ["Ba", 0.9163, 0.9444, 0.7073], ["O", 0.219, 0.2016, 0.6652], ["Ba", 0.1688, 0.9621, 0.7569], ["O", 0.4897, 0.4849, 0.8408], ["Lu", 0.6118, 0.9243, 0.7513], ["Ba", 0.9952, 0.0124, 0.6289], ["Lu", 0.3385, 0.3807, 0.6382], ["Lu", 0.6732, 0.0202, 0.9326], ["Ba", 0.2688, 0.5885, 0.9424]]}, "structure_after_r2scan": {"lattice_angstrom": [[9.567, 5.524, 0.0], [-9.567, 5.524, 0.0], [0.0, 0.0, 49.012]], "sites_fractional": [["Ga", 0.9967, 0.4957, 0.5755], ["Ga", 0.1592, 0.8356, 0.5765], ["Ga", 0.9975, 0.9958, 0.5636], ["Ga", 0.1627, 0.3258, 0.5728], ["Ga", 0.3342, 0.664, 0.5679], ["Ga", 0.3385, 0.1705, 0.5755], ["Ga", 0.4984, 0.5048, 0.5747], ["Ga", 0.6747, 0.8308, 0.5743], ["Ga", 0.4976, 0.0029, 0.5752], ["Ga", 0.6691, 0.3384, 0.5635], ["Ga", 0.8208, 0.6528, 0.575], ["Ga", 0.8331, 0.1664, 0.5731], ["N", 0.1657, 0.6682, 0.562], ["N", 0.3293, 0.9993, 0.5608], ["N", 0.1694, 0.1628, 0.5589], ["N", 0.3271, 0.4944, 0.5588], ["N", 0.5038, 0.8346, 0.5615], ["N", 0.5001, 0.3383, 0.5592], ["N", 0.6637, 0.6637, 0.5588], ["N", 0.832, 0.0007, 0.5581], ["N", 0.6654, 0.1665, 0.559], ["N", 0.8401, 0.5014, 0.5579], ["N", 0.9895, 0.8231, 0.5596], ["N", 0.0003, 0.3335, 0.5595], ["Ga", 0.165, 0.6669, 0.5206], ["Ga", 0.3324, 0.0, 0.5211], ["Ga", 0.1695, 0.1684, 0.519], ["Ga", 0.3328, 0.4984, 0.5193], ["Ga", 0.5021, 0.835, 0.5203], ["Ga", 0.4975, 0.3343, 0.5192], ["Ga", 0.6665, 0.6661, 0.5201], ["Ga", 0.831, 0.0, 0.5187], ["Ga", 0.6664, 0.1644, 0.5191], ["Ga", 0.8369, 0.5028, 0.5187], ["Ga", 0.9985, 0.829, 0.5195], ["Ga", 0.0002, 0.3341, 0.5203], ["N", 0.0, 0.5, 0.5064], ["N", 0.1667, 0.8333, 0.5064], ["N", 0.0, 0.0, 0.5064], ["N", 0.1667, 0.3333, 0.5064], ["N", 0.3333, 0.6667, 0.5064], ["N", 0.3333, 0.1667, 0.5064], ["N", 0.5, 0.5, 0.5064], ["N", 0.6667, 0.8333, 0.5064], ["N", 0.5, 0.0, 0.5064], ["N", 0.6667, 0.3333, 0.5064], ["N", 0.8333, 0.6667, 0.5064], ["N", 0.8333, 0.1667, 0.5064], ["Ga", 0.0, 0.5, 0.4665], ["Ga", 0.1667, 0.8333, 0.4665], ["Ga", 0.0, 0.0, 0.4665], ["Ga", 0.1667, 0.3333, 0.4665], ["Ga", 0.3333, 0.6667, 0.4665], ["Ga", 0.3333, 0.1667, 0.4665], ["Ga", 0.5, 0.5, 0.4665], ["Ga", 0.6667, 0.8333, 0.4665], ["Ga", 0.5, 0.0, 0.4665], ["Ga", 0.6667, 0.3333, 0.4665], ["Ga", 0.8333, 0.6667, 0.4665], ["Ga", 0.8333, 0.1667, 0.4665], ["N", 0.1667, 0.6667, 0.4534], ["N", 0.3333, 1.0, 0.4534], ["N", 0.1667, 0.1667, 0.4534], ["N", 0.3333, 0.5, 0.4534], ["N", 0.5, 0.8333, 0.4534], ["N", 0.5, 0.3333, 0.4534], ["N", 0.6667, 0.6667, 0.4534], ["N", 0.8333, 1.0, 0.4534], ["N", 0.6667, 0.1667, 0.4534], ["N", 0.8333, 0.5, 0.4534], ["N", 0.0, 0.8333, 0.4534], ["N", 1.0, 0.3333, 0.4534], ["Ga", 0.1667, 0.6667, 0.4135], ["Ga", 0.3333, 1.0, 0.4135], ["Ga", 0.1667, 0.1667, 0.4135], ["Ga", 0.3333, 0.5, 0.4135], ["Ga", 0.5, 0.8333, 0.4135], ["Ga", 0.5, 0.3333, 0.4135], ["Ga", 0.6667, 0.6667, 0.4135], ["Ga", 0.8333, 1.0, 0.4135], ["Ga", 0.6667, 0.1667, 0.4135], ["Ga", 0.8333, 0.5, 0.4135], ["Ga", 0.0, 0.8333, 0.4135], ["Ga", 1.0, 0.3333, 0.4135], ["N", 0.0, 0.5, 0.4004], ["N", 0.1667, 0.8333, 0.4004], ["N", 0.0, 0.0, 0.4004], ["N", 0.1667, 0.3333, 0.4004], ["N", 0.3333, 0.6667, 0.4004], ["N", 0.3333, 0.1667, 0.4004], ["N", 0.5, 0.5, 0.4004], ["N", 0.6667, 0.8333, 0.4004], ["N", 0.5, 0.0, 0.4004], ["N", 0.6667, 0.3333, 0.4004], ["N", 0.8333, 0.6667, 0.4004], ["N", 0.8333, 0.1667, 0.4004], ["Ga", 0.0, 0.5, 0.3605], ["Ga", 0.1667, 0.8333, 0.3605], ["Ga", 0.0, 0.0, 0.3605], ["Ga", 0.1667, 0.3333, 0.3605], ["Ga", 0.3333, 0.6667, 0.3605], ["Ga", 0.3333, 0.1667, 0.3605], ["Ga", 0.5, 0.5, 0.3605], ["Ga", 0.6667, 0.8333, 0.3605], ["Ga", 0.5, 0.0, 0.3605], ["Ga", 0.6667, 0.3333, 0.3605], ["Ga", 0.8333, 0.6667, 0.3605], ["Ga", 0.8333, 0.1667, 0.3605], ["N", 0.1667, 0.6667, 0.3474], ["N", 0.3333, 1.0, 0.3474], ["N", 0.1667, 0.1667, 0.3474], ["N", 0.3333, 0.5, 0.3474], ["N", 0.5, 0.8333, 0.3474], ["N", 0.5, 0.3333, 0.3474], ["N", 0.6667, 0.6667, 0.3474], ["N", 0.8333, 1.0, 0.3474], ["N", 0.6667, 0.1667, 0.3474], ["N", 0.8333, 0.5, 0.3474], ["N", 0.0, 0.8333, 0.3474], ["N", 1.0, 0.3333, 0.3474], ["H", 0.3333, 1.0, 0.3266], ["H", 0.1667, 0.1667, 0.3266], ["H", 0.3333, 0.5, 0.3266], ["H", 0.5, 0.8333, 0.3266], ["H", 0.6667, 0.6667, 0.3266], ["H", 0.6667, 0.1667, 0.3266], ["H", 0.8333, 0.5, 0.3266], ["H", 0.0, 0.8333, 0.3266], ["H", 1.0, 0.3333, 0.3266], ["Ga", 1.0, 0.5027, 0.9995], ["Ga", 0.1756, 0.8351, 0.0012], ["Ga", 0.9994, 0.9967, 0.0081], ["Ga", 0.1667, 0.3365, 0.9985], ["Ga", 0.337, 0.671, 0.0097], ["Ga", 0.3302, 0.1596, 0.9987], ["Ga", 0.5029, 0.5043, 0.9987], ["Ga", 0.6661, 0.8339, 0.9966], ["Ga", 0.5026, 0.0048, 0.9967], ["Ga", 0.6757, 0.3366, 0.9988], ["Ga", 0.8337, 0.6712, 0.9993], ["Ga", 0.8358, 0.1708, 0.9965], ["N", 0.1667, 0.6654, 0.0149], ["N", 0.3386, 0.0022, 0.0136], ["N", 0.1677, 0.1678, 0.0128], ["N", 0.3356, 0.5011, 0.0136], ["N", 0.5041, 0.8398, 0.013], ["N", 0.5003, 0.3321, 0.0112], ["N", 0.667, 0.6709, 0.0128], ["N", 0.8332, 0.0014, 0.0121], ["N", 0.6701, 0.1675, 0.0121], ["N", 0.8354, 0.5055, 0.0132], ["N", 0.0066, 0.8335, 0.0143], ["N", 0.9999, 0.335, 0.0125], ["Ga", 0.1639, 0.6658, 0.0543], ["Ga", 0.3352, 0.001, 0.0527], ["Ga", 0.1693, 0.1689, 0.0532], ["Ga", 0.3339, 0.4976, 0.0536], ["Ga", 0.5039, 0.838, 0.0532], ["Ga", 0.5009, 0.3331, 0.0516], ["Ga", 0.6666, 0.6674, 0.0521], ["Ga", 0.8307, 0.0008, 0.0527], ["Ga", 0.6672, 0.167, 0.0517], ["Ga", 0.833, 0.5003, 0.0525], ["Ga", 0.0004, 0.831, 0.0539], ["Ga", 0.9991, 0.3331, 0.052], ["N", 0.0, 0.5, 0.066], ["N", 0.1667, 0.8333, 0.066], ["N", 0.0, 0.0, 0.066], ["N", 0.1667, 0.3333, 0.066], ["N", 0.3333, 0.6667, 0.066], ["N", 0.3333, 0.1667, 0.066], ["N", 0.5, 0.5, 0.066], ["N", 0.6667, 0.8333, 0.066], ["N", 0.5, 0.0, 0.066], ["N", 0.6667, 0.3333, 0.066], ["N", 0.8333, 0.6667, 0.066], ["N", 0.8333, 0.1667, 0.066], ["Ga", 0.0, 0.5, 0.106], ["Ga", 0.1667, 0.8333, 0.106], ["Ga", 0.0, 0.0, 0.106], ["Ga", 0.1667, 0.3333, 0.106], ["Ga", 0.3333, 0.6667, 0.106], ["Ga", 0.3333, 0.1667, 0.106], ["Ga", 0.5, 0.5, 0.106], ["Ga", 0.6667, 0.8333, 0.106], ["Ga", 0.5, 0.0, 0.106], ["Ga", 0.6667, 0.3333, 0.106], ["Ga", 0.8333, 0.6667, 0.106], ["Ga", 0.8333, 0.1667, 0.106], ["N", 0.1667, 0.6667, 0.119], ["N", 0.3333, 1.0, 0.119], ["N", 0.1667, 0.1667, 0.119], ["N", 0.3333, 0.5, 0.119], ["N", 0.5, 0.8333, 0.119], ["N", 0.5, 0.3333, 0.119], ["N", 0.6667, 0.6667, 0.119], ["N", 0.8333, 1.0, 0.119], ["N", 0.6667, 0.1667, 0.119], ["N", 0.8333, 0.5, 0.119], ["N", 0.0, 0.8333, 0.119], ["N", 1.0, 0.3333, 0.119], ["Ga", 0.1667, 0.6667, 0.159], ["Ga", 0.3333, 1.0, 0.159], ["Ga", 0.1667, 0.1667, 0.159], ["Ga", 0.3333, 0.5, 0.159], ["Ga", 0.5, 0.8333, 0.159], ["Ga", 0.5, 0.3333, 0.159], ["Ga", 0.6667, 0.6667, 0.159], ["Ga", 0.8333, 1.0, 0.159], ["Ga", 0.6667, 0.1667, 0.159], ["Ga", 0.8333, 0.5, 0.159], ["Ga", 0.0, 0.8333, 0.159], ["Ga", 1.0, 0.3333, 0.159], ["N", 0.0, 0.5, 0.172], ["N", 0.1667, 0.8333, 0.172], ["N", 0.0, 0.0, 0.172], ["N", 0.1667, 0.3333, 0.172], ["N", 0.3333, 0.6667, 0.172], ["N", 0.3333, 0.1667, 0.172], ["N", 0.5, 0.5, 0.172], ["N", 0.6667, 0.8333, 0.172], ["N", 0.5, 0.0, 0.172], ["N", 0.6667, 0.3333, 0.172], ["N", 0.8333, 0.6667, 0.172], ["N", 0.8333, 0.1667, 0.172], ["Ga", 0.0, 0.5, 0.212], ["Ga", 0.1667, 0.8333, 0.212], ["Ga", 0.0, 0.0, 0.212], ["Ga", 0.1667, 0.3333, 0.212], ["Ga", 0.3333, 0.6667, 0.212], ["Ga", 0.3333, 0.1667, 0.212], ["Ga", 0.5, 0.5, 0.212], ["Ga", 0.6667, 0.8333, 0.212], ["Ga", 0.5, 0.0, 0.212], ["Ga", 0.6667, 0.3333, 0.212], ["Ga", 0.8333, 0.6667, 0.212], ["Ga", 0.8333, 0.1667, 0.212], ["N", 0.1667, 0.6667, 0.225], ["N", 0.3333, 1.0, 0.225], ["N", 0.1667, 0.1667, 0.225], ["N", 0.3333, 0.5, 0.225], ["N", 0.5, 0.8333, 0.225], ["N", 0.5, 0.3333, 0.225], ["N", 0.6667, 0.6667, 0.225], ["N", 0.8333, 1.0, 0.225], ["N", 0.6667, 0.1667, 0.225], ["N", 0.8333, 0.5, 0.225], ["N", 0.0, 0.8333, 0.225], ["N", 1.0, 0.3333, 0.225], ["H", 0.3333, 1.0, 0.2458], ["H", 0.1667, 0.1667, 0.2458], ["H", 0.3333, 0.5, 0.2458], ["H", 0.5, 0.8333, 0.2458], ["H", 0.6667, 0.6667, 0.2458], ["H", 0.6667, 0.1667, 0.2458], ["H", 0.8333, 0.5, 0.2458], ["H", 0.0, 0.8333, 0.2458], ["H", 1.0, 0.3333, 0.2458], ["O", 0.6747, 0.7008, 0.8113], ["Ba", 0.0108, 0.6477, 0.6552], ["O", 0.52, 0.7804, 0.8473], ["Lu", 0.0091, 0.7133, 0.9408], ["O", 0.4161, 0.7516, 0.7201], ["O", 0.975, 0.7553, 0.8614], ["O", 0.9165, 0.6576, 0.7997], ["Ba", 0.312, 0.0049, 0.6447], ["O", 0.7577, 0.5653, 0.6076], ["Lu", 0.9809, 0.9367, 0.8842], ["O", 0.4678, 0.5381, 0.6093], ["O", 0.0771, 0.4774, 0.7523], ["O", 0.2343, 0.9868, 0.7077], ["O", 0.7316, 0.8362, 0.6092], ["Ba", 0.6488, 0.9696, 0.6438], ["O", 0.8206, 0.9541, 0.9073], ["O", 0.7538, 0.3155, 0.7609], ["O", 0.4776, 0.9699, 0.9042], ["Ba", 0.2956, 0.2288, 0.8219], ["Lu", 0.2841, 0.2023, 0.7058], ["O", 0.8584, 0.7255, 0.9643], ["O", 0.207, 0.9635, 0.8086], ["O", 0.5015, 0.5039, 0.9616], ["Ba", 0.0722, 0.3375, 0.7009], ["O", 0.6388, 0.712, 0.7454], ["O", 0.2255, 0.6761, 0.8529], ["Ba", 0.0948, 0.5459, 0.8073], ["O", 0.5066, 0.0295, 0.6112], ["Lu", 0.3604, 0.6332, 0.6808], ["Lu", 0.8717, 0.3751, 0.9328], ["O", 0.8396, 0.1733, 0.9592], ["O", 0.3421, 0.4439, 0.7023], ["Lu", 0.4996, 0.323, 0.948], ["O", 0.3175, 0.1375, 0.961], ["O", 0.2621, 0.4243, 0.8043], ["O", 0.8949, 0.1815, 0.6651], ["Lu", 0.9124, 0.5045, 0.7406], ["Lu", 0.4551, 0.6045, 0.821], ["Ba", 0.6121, 0.5346, 0.705], ["O", 0.9388, 0.9203, 0.7814], ["O", 0.3741, 0.2191, 0.6111], ["Lu", 0.0587, 0.6184, 0.8826], ["Lu", 0.377, 0.914, 0.7047], ["Ba", 0.9232, 0.2139, 0.8709], ["O", 0.2689, 0.7645, 0.6724], ["O", 0.4849, 0.3156, 0.9073], ["O", 0.6729, 0.0781, 0.8419], ["O", 0.8721, 0.3767, 0.8324], ["Ba", 0.5734, 0.1916, 0.8769], ["Lu", 0.7145, 0.913, 0.8262], ["O", 0.7062, 0.0218, 0.7898], ["Lu", 0.009, 0.3232, 0.6321], ["Ba", 0.7404, 0.5332, 0.8403], ["O", 0.2099, 0.7463, 0.9111], ["Ba", 0.328, 0.3983, 0.888], ["O", 0.6511, 0.8491, 0.9605], ["Lu", 0.3145, 0.9578, 0.9331], ["O", 0.1994, 0.818, 0.9653], ["O", 0.8578, 0.7742, 0.6606], ["Ba", 0.4045, 0.9098, 0.8161], ["O", 0.1178, 0.8481, 0.6115], ["O", 0.1214, 0.1514, 0.8839], ["Ba", 0.9553, 0.1546, 0.7672], ["O", 0.1079, 0.1464, 0.7297], ["Lu", 0.787, 0.7155, 0.7734], ["O", 0.7515, 0.2027, 0.9072], ["Lu", 0.7241, 0.2131, 0.8081], ["O", 0.4688, 0.3002, 0.7325], ["O", 0.149, 0.2855, 0.609], ["O", 0.5203, 0.0633, 0.6768], ["Lu", 0.5364, 0.2085, 0.7605], ["O", 0.5301, 0.2082, 0.8045], ["Ba", 0.3349, 0.5243, 0.7532], ["O", 0.8804, 0.5563, 0.9117], ["O", 0.4996, 0.0076, 0.9597], ["O", 0.5563, 0.7163, 0.6645], ["O", 0.9149, 0.9715, 0.8425], ["O", 0.2002, 0.457, 0.6552], ["Lu", 0.6621, 0.6509, 0.6361], ["O", 0.4339, 0.7365, 0.7876], ["Ba", 0.0504, 0.1137, 0.94], ["Lu", 0.3982, 0.7756, 0.8823], ["O", 0.478, 0.01, 0.7458], ["O", 0.7703, 0.021, 0.7308], ["O", 0.0548, 0.437, 0.9031], ["O", 0.1785, 0.3433, 0.9623], ["O", 0.5501, 0.436, 0.6552], ["Ba", 0.6447, 0.3103, 0.6303], ["O", 0.4364, 0.6486, 0.9064], ["O", 0.8922, 0.4551, 0.6995], ["O", 0.0922, 0.9137, 0.9202], ["O", 0.6921, 0.349, 0.9614], ["O", 0.01, 0.5293, 0.9629], ["Ba", 0.6751, 0.6891, 0.9258], ["O", 0.9036, 0.694, 0.7391], ["O", 0.9747, 0.4752, 0.6124], ["O", 0.8357, 0.1577, 0.6094], ["Ba", 0.7248, 0.1894, 0.7055], ["Lu", 0.001, 0.854, 0.821], ["Ba", 0.8848, 0.8993, 0.7085], ["O", 0.216, 0.1763, 0.6638], ["Ba", 0.1431, 0.9124, 0.7559], ["O", 0.4755, 0.4486, 0.8447], ["Lu", 0.5796, 0.8728, 0.7528], ["Ba", 0.9905, 0.9976, 0.6331], ["Lu", 0.3332, 0.362, 0.6387], ["Lu", 0.6685, 0.0154, 0.9325], ["Ba", 0.2643, 0.5872, 0.9447]]}, "definitions": "The barrier for holes is the channel's valence edge less the insulator's, and that for electrons is the insulator's conduction edge less the channel's. By our own rule, the glass's valence edge passes over one filled level for every 20 anions, which in oxides usually puts it 0.2 to 0.7 eV under the highest, and with nitrogen can put it further. Its conduction edge passes over up to as many empty levels that are spread over fewer than ten atoms.", "run_times": ["r²SCAN and HSE06 on the channel's crystal (4 atoms): 11 s on 16 vCPUs (Intel Xeon).", "melt, quench and vibrations of the glass with PET-MAD, 6 runs (90 atoms): 1,459 to 2,701 s each on 4 vCPUs (AMD EPYC).", "r²SCAN relaxation of the glass in the DFT code, 6 runs (90 atoms): 147 to 677 s each on 16 vCPUs (AMD EPYC, Intel Xeon).", "levels of the glass in the DFT code, once with HSE06 and twice with dielectric-dependent PBE0, 6 runs (90 atoms): 462 to 1,016 s each on 16 vCPUs (AMD EPYC, Intel Xeon).", "melt and quench of the insulator on the channel with PET-MAD, 10 runs (276 atoms): 1,076 to 1,989 s each on 16 vCPUs (AMD EPYC).", "r²SCAN relaxation of the stack in the DFT code, 10 runs (366 atoms): 608 to 1,109 s each on 16 vCPUs (AMD EPYC, Intel Xeon)."]}